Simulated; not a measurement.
{"formula": "CoMn2SiO4", "space_group": "Cm", "property": "a calculation that gave no result", "of": {"calculation": "magnetocrystalline anisotropy", "settings": {"functional": "r2SCAN", "self-consistent": false}}, "method": {"name": "magnetocrystalline anisotropy, for the crystal as relaxed in r²SCAN+U (U = 2.3 eV on Co and 1.7 eV on Mn)", "program": "dft"}, "notes": ["The remaining notes are on the crystal's structure and ground state.", "In our tests on oxides, the gap in r²SCAN with a U missed measured ones by 0.5 eV on average, and was about as often too wide as too narrow.", "r²SCAN+U can choose the wrong magnetic order, or give one to a crystal that really has none.", "With a U, an order of the d orbitals can distort a crystal far more than it really does."], "caution": "The crystal's structure or ground state is in some doubt; see the notes after the results.", "structure": {"cell": {"a": 7.141, "b": 6.861, "c": 5.102, "beta": 128.57}, "sites": [["Co", "2a", 0, 0, 0], ["Mn", "4b", 0.0754, 0.2159, 0.6561], ["Si", "2a", 0.5806, 0, 0.1504], ["O", "2a", 0.5943, 0, 0.4814], ["O", "2a", 0.8579, 0, 0.2771], ["O", "4b", 0.4464, 0.1927, 0.9133]], "relaxed_in": "r²SCAN+U (U = 2.3 eV on Co and 1.7 eV on Mn)", "starting_structure": "a calculated one from the Alexandria database"}, "ground_state": {"method": "r²SCAN+U", "program": "dft", "energy_above_hull_meV_per_atom": 372, "magnetic_order": "antiferromagnetic"}, "notes_on_the_results": {"notes": ["The anisotropy is not settled, since the spins' response to spin–orbit coupling comes out unstable. An unstable response may be the method's fault, or the calculated collinear order may be no minimum.", "The remaining notes are on the crystal's structure and ground state.", "The crystal's relaxation began in space group Fmm2 with 8 atoms in the primitive cell, and didn't keep that symmetry.", "The lowest calculated mixture of competing phases rests on the fitted energy of Co, with which that metal's compounds are usually off by 0.1 eV for each of its atoms, and seldom by over 0.3. Alloys and other metal-rich compounds of Co are left out in r²SCAN+U, and one of them might lower the mixture.", "The pattern of the opposed spins is in doubt, since the order that was lowest in rougher runs seems to lack a change of structure by which the ground state gained.", "Against the structure on which the magnetic orders were first compared, the lowest one's relaxation strains the crystal by up to 5.1% and shifts atoms by up to 0.46 Å."]}, "run_times": {"this_calculation": ["r²SCAN single point with force-theorem magnetic anisotropy, stopped by an error, 3 runs (16 atoms, 75 k-points, spin-polarised): 48 to 60 s each on 16 vCPUs (AMD EPYC), summing to 2.6 min."]}}